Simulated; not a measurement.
{"fragment": "SiCl3CH2CHCH2", "formula": "SiC3H5Cl3", "face": "CoSi₂(111)", "about": "Part of a network of reactions for the thermal atomic layer deposition of CoSi2 on itself. The slab was cut from the crystal at rev-vdW-DF2's lattice (a = 5.349 Å), and is 10.7 Å thick, with its lowest 50% of atoms held and Si outermost. In rev-vdW-DF2 it had the lowest surface energy of 18 endings of 9 low-index faces that aren't polar, each in its smallest cell, at chemical potentials midway between those of the film's equilibria with its two neighbouring solids. In rev-vdW-DF2's tests of this slab with Cl, CO and an adatom, a finer k-mesh than the energies' moved an energy of adsorption by up to 0.02 eV (1.6%), a wider cell (where the site was the same) by 0.01 eV (1.2%), and more held layers by 0.09 eV (7.5%), where the percentages are of those energies' mean size.", "method": "Plane-wave PAW DFT. rev-vdW-DF2 made the structures and vibrations, from starts that learned potentials proposed, and r²SCAN+rVV10, optB88-vdW and RPBE are single points on those structures. optB88-vdW is close kin to rev-vdW-DF2, so their agreement shows little, and RPBE has no dispersion, so it binds large fragments too weakly. A star marks what is adsorbed. Each fragment is alone in its cell on a clean face, where a film that grows is crowded and rough. Energies are electronic, with no zero-point energy unless they say so. The slab is Co36Si72, with its lowest 54 atoms held, in a cell of 1.12 nm² by 30 Å, with a dipole correction. Its k-mesh is 2×2 shifted for structures and 3×3 shifted for energies, which are extrapolated from a Gaussian smearing of 0.2 eV. Each energy had a search for lower electronic states. rev-vdW-DF2's also tested for a magnet, and the other methods have spin only where it found one. Free molecules and solids were relaxed in rev-vdW-DF2 too, in cells and meshes of their own, and each method has one cutoff for them and the slab. Atoms count as bonded within 1.22 times the sum of their covalent radii plus 0.1 Å, and hollows of different stacking aren't told apart. Wavenumbers are with the slab held still, so by the reduced mass the stretch of a bond to one of its atoms is too low, by up to about half where that atom is much the lighter.", "search": "The learned potential PET-MAD relaxed 112 starts, which were made by bringing the free molecule down onto the face, so a form that lies behind a barrier isn't among them. It then tried 96 changes to the lowest. Another learned potential relaxed 144 more starts. DFT relaxed 6 of the proposed structures. Its state came from none of those searches' starts, but from a second search or a saddle's descent.", "known_errors": ["Against 9 binding energies of H, O and small molecules on Ru, Rh and Ir, derived from measurements, the mean absolute error was 0.33 eV (29% of the mean size) in rev-vdW-DF2, 0.49 (43%) in r²SCAN+rVV10, 0.33 (29%) in optB88-vdW and 0.29 (25%) in RPBE. In rev-vdW-DF2, all of them were too strong. RPBE's error is mostly that of NH₃ and two alkanes, which it binds too weakly or not at all. In rev-vdW-DF2, 7 differences between them of over 0.2 eV (0.61 on average) were 25% off, and 100% had the right sign. So rev-vdW-DF2 missed our pass mark (0.2 eV and 25%, with differences under 50% off and 85% right in sign). Trends between faces are barely tested. No measured case had a halogen, a precursor or a large ligand, or was on Mo or a compound.", "A random 75 early fragments were searched again, about three times as hard and from another seed. In rev-vdW-DF2 that found a state over 0.1 eV lower (3% of a mean formation energy) in 6 of them, by at most 0.8 eV. The larger ones among them had had about 50 to 65 starts on PET-MAD, where later ones have 112."], "adsorption_energy_eV": {"reaction": "SiCl3CH2CHCH2(g) → SiCl3CH2CHCH2*", "rev-vdW-DF2": -0.66, "r²SCAN+rVV10": -0.88, "optB88-vdW": -0.71, "RPBE": 0.63, "range": "1.51 eV, 210% of their mean size (0.22 eV without RPBE)", "signs": "differ, but only by RPBE's"}, "formation_energy_eV": {"reaction": "3 CH4(g) + SiH4(g) + 3 HCl(g) → SiCl3CH2CHCH2* + 7 H2(g)", "rev-vdW-DF2": -0.23, "r²SCAN+rVV10": -0.21, "optB88-vdW": -0.4, "RPBE": 1.76, "range": "2.16 eV, 332% of their mean size (0.19 eV without RPBE)", "signs": "differ, but only by RPBE's"}, "desorption": {"about": "Whole, by detailed balance with an ideal gas, assuming that every collision sticks with no barrier, on 15 sites a nm². It may react sooner. The adsorbate's atoms vibrate harmonically on a rigid slab, with imaginary modes and those under 50 cm⁻¹ raised to that, which understates the entropy of what is loosely bound.", "°C": [200, 300, 400], "rev-vdW-DF2_zero_point_change_on_adsorbing_eV": 0.02, "free_energy_of_adsorption_at_10_Pa_eV": {"r²SCAN+rVV10": [0.62, 0.93, 1.23]}, "log10_rate_constant_per_s": {"r²SCAN+rVV10": [10.4, 11.9, 12.9]}, "unbound_at_this_structure_or_too_weakly_bound_for_a_rate_in": ["rev-vdW-DF2", "optB88-vdW", "RPBE"]}, "in_rev-vdW-DF2": {"bonded": "C to 1 Si (×2)", "bonds_to_the_slab_Å": {"C1–Si(s)": [1.97], "C4–Si(s)": [2.0]}, "own_bonds_Å": {"C1–C4": 1.57, "C4–C6": 1.54, "C6–Si9": 1.88, "Si9–Cl10": 2.06, "Si9–Cl11": 2.06, "Si9–Cl12": 2.06}, "bader_charge_e": -1.12, "bader_charges_e": {"C1": -0.59, "C4": -0.51, "C6": -0.7, "Si9": 2.8, "Cl10": -0.73, "Cl11": -0.74, "Cl12": -0.75}, "work_function_eV": {"clean": 5.15, "with_it": 5.02}, "largest_move_of_a_slab_atom_Å": 0.23, "wavenumbers_cm-1": "22 25 37 64 78 105 149 164 177 220 230 299 336 408 449 536 553 560 636 737 752 874 975 1034 1060 1117 1181 1199 1270 1369 1389 2895 2898 2927 2940 2952", "poses_and_their_eV_above_it_on_the_structures_mesh": [["C to 1 Si (×2)", 0.0], ["no bond to the slab", 0.11]], "structure_Å": "C1 0.00 0.00 1.69; H2 -0.50 -0.57 2.50; H3 -0.21 1.06 1.89; C4 1.55 -0.26 1.78; H5 1.69 -1.28 2.18; C6 2.19 0.77 2.74; H7 1.48 1.00 3.56; H8 2.37 1.73 2.22; Si9 3.76 0.27 3.63; Cl10 3.37 0.06 5.64; Cl11 5.25 1.68 3.43; Cl12 4.49 -1.54 2.97; Si(s) -1.03 -0.38 0.06; Si(s) 2.57 -0.37 0.07"}, "run_times": ["a search for a fragment's poses with the learned potential PET-MAD (120 atoms): 1,204 s on 16 vCPUs (AMD EPYC).", "relaxations with a learned potential, and not DFT (120 atoms): 30 s on one shared H100.", "rev-vdW-DF2 relaxation of a slab, 7 runs (108 to 120 atoms): 32 to 415 s each on 16 vCPUs (AMD EPYC, Intel Xeon).", "rev-vdW-DF2 single point on a slab, with a search for lower electronic states, 3 runs (108 to 120 atoms): 27 to 433 s each on 16 vCPUs (AMD EPYC).", "r²SCAN+rVV10 single point on a slab, with a search for lower electronic states, 2 runs (108 to 120 atoms): 159 to 306 s each on 16 vCPUs (AMD EPYC).", "optB88-vdW single point on a slab, with a search for lower electronic states, 2 runs (108 to 120 atoms): 43 to 150 s each on 16 vCPUs (AMD EPYC).", "RPBE single point on a slab, with a search for lower electronic states, 2 runs (108 to 120 atoms): 38 to 88 s each on 16 vCPUs (AMD EPYC).", "rev-vdW-DF2 force constants of an adsorbate by finite differences in the DFT code, 2 runs (120 atoms): 1,057 to 1,110 s each on 16 vCPUs (AMD EPYC)."]}